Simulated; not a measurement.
{"formula": "Hf3N4", "space_group": "Fd-3m", "property": "large polarons", "method": {"name": "r²SCAN, by Fröhlich's model and Feynman's solution of it, from the band masses, the Born charges and the vibrations at Γ", "program": "dft", "known_error": "In our tests on six simple semiconductors and halides, the electrons' coupling lay within 20% of the value that follows from measurements in five (listed by Devreese, arXiv:cond-mat/0004497) and was half of it in CuCl (whose measured phonon we took from memory), and holes, edges of d or f bands and compounds of Pb, Bi or Po weren't tested."}, "notes": ["Spin–orbit coupling is left out. Where an edge is made of the levels of Hf, other than s levels, it can change that carrier's mass severalfold, and the other values change with the mass.", "Masses are in electron masses, at the polar phonons' energy from each band edge, and α is the Fröhlich coupling. The model leaves out short-range forces, which can trap a carrier whatever its α.", "The remaining notes are on the crystal's structure and ground state.", "The gap in r²SCAN is typically 20 to 30% too narrow, by our tests."], "caution": "Some of these results are doubtful; see the notes after them.", "values": {"electron_frohlich_coupling": 0.853, "electron_polaron_binding_meV": 62, "electron_polaron_mass_m_e": 0.39, "hole_frohlich_coupling": 1.31, "hole_polaron_binding_meV": 97, "hole_polaron_mass_m_e": 0.94, "mean_longitudinal_polar_phonon_meV": 72}, "structure": {"origin_choice": 2, "cell": {"a": 9.042}, "sites": [["Hf", "8a", 0.125, 0.125, 0.125], ["Hf", "16d", 0.5, 0.5, 0.5], ["N", "32e", 0.2577, 0.2577, 0.2577]], "relaxed_in": "r²SCAN", "starting_structure": "a calculated one from the Alexandria database"}, "ground_state": {"method": "r²SCAN", "program": "dft", "energy_above_hull_meV_per_atom": 17, "magnetic_order": "none"}, "notes_on_the_results": {"notes": ["ε∞ is 8.00 and ε₀ is 51.6, and 1/ε∞ − 1/ε₀, as a mean over directions, is 0.106. The longitudinal polar modes that screen most lie between 50 and 89 meV.", "Electrons, at Γ: the conductivity mass is 0.33, and α uses ⟨√m⟩² = 0.34, over 2 bands. Summed over the polar modes, α is 0.85, and with a mean phonon of 72 meV the length √(ħ/2mω) is 12.5 Å. The polaron is bound by 62.5 meV, and its mass is 0.39. By direction and band, the masses run from about 0.19 to 0.68 or more, so one mass stands for them only roughly.", "Holes, at X: the conductivity mass is 0.72, and α uses ⟨√m⟩² = 0.79, over 2 bands. Summed over the polar modes, α is 1.31, and with a mean phonon of 72 meV the length √(ħ/2mω) is 8.2 Å. The polaron is bound by 96.6 meV, and its mass is 0.94. With the band's anisotropy, the coupling is taken to add to the polaron's mass as α = 1.47 would in a round band. By direction and band, the masses run from about 0.33 to 1.7 or more, so one mass stands for them only roughly.", "With so narrow a calculated gap, ε∞ and a light band's mass can be far off, and the polarons' values with them.", "The remaining notes are on the crystal's structure and ground state.", "The crystal lies 17 meV per atom above another structure of this formula, one from OQMD in space group C2/m."]}, "run_times": {"this_property": ["r²SCAN DFPT Γ-point phonons, permittivity and Born charges with their ground state (14 atoms, 5×5×5 k-mesh, further k-points of its own for the field's response): 44 s on 16 vCPUs (AMD EPYC).", "r²SCAN single point with band energies, 3 runs (14 atoms, 4×4×4 k-mesh): from 10 s (bands at 10 k-points) to 18 s (bands at 56 k-points) on 4 vCPUs, summing to 46 s.", "Together these used 15 vCPU-minutes."]}}